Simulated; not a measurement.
{"material": "amorphous SiO₂/largely crystalline HfO₂ with an oxide layer of 50% Bi and 50% Ge", "family": "dipole layers between amorphous silica and largely crystalline hafnia", "design": {"dopant": "Ge", "codopant": "Bi", "share": 50}, "added_cations_1e14_per_cm2": {"Bi": 3.63, "Ge": 3.63}, "method": "Learned potentials made this structure. NEP89 quenched the two films, and PET-MAD relaxed them, and then, with every mass set to 25 u, melted the middle of the stack at 5000 K, held it at 3200 K for 4.5 ps, cooled it to 1400 K in 9 ps and then to 100 K, and relaxed it. r²SCAN at 500 eV (PAW, Γ point, dipole correction) then relaxed it for up to 12 steps, towards 0.12 eV/Å. Atoms tagged 0 stayed where the potentials put them, and those tagged 2 moved as one body. The undoped stacks' and crystalline oxides' values were calculated beforehand in the DFT code, with the same PAW files. A threshold shift is the vacuum step of a blank, which is the same stack with a layer of HfO₂, less this stack's.", "check_against_measurements": "This method missed its check: for six elements, differences between mean shifts were 0.32 V off, where 0.25 was allowed and predicting no change gives 0.44. That supports a large change's direction, and not its size. The other quantities are unchecked. No measured shift was compared for Bi. No measured shift was compared for Ge.", "limits": "There is no silicon channel, gate metal or fixed charge, and the layer was put at the interface by hand. The potentials have no explicit long-range electrostatics. PET-MAD's energies favour large dipoles more than r²SCAN's do, so it probably exaggerates differences between layers. The slab's free faces can set its gap. The melt's height is fixed by an assumed volume for each oxide, which the added thickness mostly repeats.", "note": "This is one small glass. Its step scatters from glass to glass by 0.6 to 1.2 V, depending on the layer, so only the mean of many is a prediction. A state's shares are as the DFT code divides it among the atoms, and another division would give other shares.", "zero_of_the_shifts": "The blank only adds HfO₂ to HfO₂, which should shift nothing, yet its vacuum step lies 0.26 ± 0.05 V from that of the stack with no layer, for an unknown cause. So the zero of these shifts is unsure by about that much, and those from the blank were mostly more negative than the measured ones.", "threshold_shift_of_all_cells_V": {"mean": -0.493, "standard_error": 0.067, "cells": 128, "mean_from_the_stack_with_no_layer": -0.228}, "r2SCAN": {"vacuum_step_hafnia_less_silica_eV": -0.724, "slab_gap_eV": 3.235, "highest_filled_state_shares": {"Si": 0.01, "O": 0.9, "Hf": 0.03, "Ge": 0.0, "Bi": 0.06}, "lowest_empty_state_shares": {"Si": 0.03, "O": 0.45, "Hf": 0.01, "Ge": 0.01, "Bi": 0.5}, "threshold_shift_V": -1.117, "largest_force_left_eV_per_angstrom": 0.105, "dopants": {"Bi": {"effective_coordination_number": 3.38, "oxygen_bond_angstrom": 2.159, "share_of_its_oxygens_on_Si": 0.46, "share_of_its_oxygens_on_Hf": 0.54}, "Ge": {"effective_coordination_number": 4.55, "oxygen_bond_angstrom": 1.811, "share_of_its_oxygens_on_Si": 0.35, "share_of_its_oxygens_on_Hf": 0.59}}, "Si_O_Si_bridges": 42, "oxygens_on_one_Si": 12, "O_O_bonds": 0}, "structure_from_the_learned_potentials": {"cell_angstrom": [10.5, 10.5, 30.0], "elements": "Si O O O O Si Si O O O Si O Si O O Si Si O Si Si O O O O O O O Si O O Si O O O O O O O Si O Si Si O O Si O Si O O O O Si O O O O Si O O O Si O O Si O O Si O O Si Si Si O O O O Hf O O Hf Hf O O O O O Hf O O O O O Hf O O O Hf O O O O O O Hf O O Hf Hf Hf O O O O O Hf O O Hf Hf Hf O O Hf O O Hf O O O O Hf Hf O O Hf O Hf O Hf Hf O Hf Hf O O Ge Bi O O O O Bi O O Bi O O Ge Bi O O O Ge Ge O O", "tags": "1111101001001000110101010100110100111100100110101001001000011110010110111121112112111211121211222122111121221212211111122222212121221122221222221111111111111111111111", "positions_angstrom": [[7.898, 5.823, 12.199], [4.73, 2.255, 12.489], [2.502, 8.426, 11.094], [9.312, 8.638, 14.379], [2.535, 7.224, 16.287], [1.683, 9.349, 6.19], [9.127, 6.971, 9.852], [3.358, 4.165, 8.786], [4.925, 0.256, 5.948], [8.633, 8.439, 10.393], [9.61, 0.079, 6.374], [5.833, 0.377, 8.414], [9.991, 9.751, 13.472], [0.012, 7.313, 9.066], [5.95, 8.423, 5.618], [5.747, 9.278, 8.684], [7.778, 1.97, 10.191], [3.733, 5.167, 17.688], [7.364, 8.308, 6.462], [3.302, 1.949, 11.776], [2.105, 6.207, 8.033], [0.543, 4.702, 13.242], [8.967, 1.576, 6.196], [7.276, 4.327, 12.521], [4.511, 8.769, 7.739], [5.508, 8.709, 10.158], [7.072, 8.589, 8.046], [4.584, 9.181, 6.145], [7.492, 0.353, 10.382], [0.757, 9.31, 12.593], [1.116, 0.447, 8.495], [2.135, 10.213, 15.495], [8.209, 4.13, 6.886], [3.106, 8.949, 5.467], [8.079, 6.499, 13.621], [2.677, 5.987, 12.547], [6.373, 2.783, 10.201], [2.68, 0.493, 12.105], [8.014, 2.541, 7.118], [8.266, 6.064, 8.787], [8.832, 7.173, 14.909], [0.682, 6.831, 7.662], [0.907, 7.991, 6.583], [8.997, 10.364, 12.359], [5.918, 7.977, 11.54], [1.533, 2.036, 8.48], [8.036, 9.658, 11.28], [8.243, 2.182, 8.69], [1.529, 5.065, 10.492], [2.145, 10.183, 7.502], [6.48, 2.259, 6.71], [1.766, 9.822, 11.432], [10.131, 0.107, 7.932], [10.202, 5.732, 7.006], [2.369, 3.234, 12.15], [7.892, 6.78, 6.293], [8.597, 5.654, 7.237], [3.987, 2.076, 7.52], [8.492, 9.428, 6.055], [9.169, 6.032, 11.202], [1.689, 4.724, 12.13], [3.752, 6.38, 10.193], [8.842, 2.446, 11.287], [5.31, 1.259, 7.152], [0.48, 10.253, 5.496], [3.535, 1.995, 10.157], [3.064, 2.584, 8.718], [1.165, 10.397, 10.038], [4.6, 7.667, 12.397], [2.675, 5.5, 9.353], [3.3, 7.131, 11.596], [2.363, 5.764, 17.007], [0.47, 9.365, 17.058], [7.183, 0.273, 20.775], [1.989, 9.344, 22.719], [7.14, 5.506, 20.921], [7.438, 9.48, 19.128], [5.332, 3.489, 19.048], [8.987, 9.344, 22.718], [3.761, 9.598, 19.31], [1.97, 6.895, 20.291], [3.739, 9.018, 24.532], [2.077, 8.4, 18.737], [7.354, 8.028, 20.734], [2.092, 3.389, 18.957], [1.984, 1.372, 22.518], [7.24, 4.357, 19.216], [3.683, 2.837, 20.721], [3.798, 0.321, 20.925], [5.488, 4.093, 22.718], [0.217, 0.29, 20.908], [8.989, 4.096, 22.721], [5.589, 7.057, 20.424], [7.247, 4.294, 17.054], [3.738, 1.326, 24.472], [0.237, 6.578, 24.483], [3.74, 10.457, 23.001], [8.968, 5.516, 19.068], [7.238, 6.576, 24.477], [1.989, 4.096, 22.716], [0.146, 2.803, 20.437], [0.386, 5.495, 20.783], [1.973, 0.394, 18.995], [5.439, 1.801, 20.449], [0.241, 3.766, 24.531], [7.228, 2.809, 20.621], [5.488, 7.872, 24.108], [0.237, 10.459, 23.002], [8.767, 2.839, 16.65], [7.237, 3.767, 24.533], [6.152, 6.121, 18.673], [0.237, 9.02, 24.531], [8.986, 1.373, 22.521], [10.442, 1.651, 16.836], [0.132, 4.306, 18.956], [7.006, 9.853, 17.201], [1.419, 5.904, 18.383], [0.247, 9.57, 19.218], [8.943, 1.646, 20.411], [8.987, 7.873, 24.109], [8.989, 6.624, 22.524], [3.739, 6.576, 24.48], [5.487, 2.621, 24.107], [5.486, 1.372, 22.522], [0.238, 1.326, 24.474], [1.925, 1.767, 20.424], [7.236, 9.018, 24.532], [8.816, 2.992, 18.712], [5.486, 6.62, 22.524], [0.349, 8.07, 20.647], [8.988, 2.621, 24.107], [1.987, 7.874, 24.112], [1.938, 4.798, 15.752], [3.688, 5.488, 20.51], [0.238, 5.211, 23.009], [5.489, 9.343, 22.716], [3.739, 5.21, 23.007], [7.239, 1.325, 24.479], [9.06, 6.941, 20.441], [7.238, 5.208, 23.006], [1.987, 6.624, 22.527], [1.988, 2.621, 24.104], [7.239, 10.459, 23.005], [3.738, 3.767, 24.532], [10.234, 4.303, 16.903], [2.293, 8.886, 16.785], [8.255, 2.322, 13.401], [10.229, 0.544, 14.416], [5.546, 8.662, 19.188], [5.182, 0.767, 18.744], [3.911, 9.451, 17.226], [6.101, 5.99, 16.58], [6.66, 6.534, 11.36], [6.899, 9.016, 12.263], [5.39, 4.007, 11.444], [7.792, 7.181, 16.118], [9.398, 3.536, 14.748], [0.56, 0.329, 15.984], [5.554, 0.575, 16.598], [3.673, 7.996, 20.673], [9.079, 0.319, 18.938], [10.203, 6.405, 15.212], [0.266, 4.755, 15.111], [3.69, 4.143, 19.295], [9.08, 8.314, 18.912], [7.412, 1.795, 15.626]]}, "structure_after_r2SCAN": {"cell_angstrom": [10.5, 10.5, 30.0], "elements": "Si O O O O Si Si O O O Si O Si O O Si Si O Si Si O O O O O O O Si O O Si O O O O O O O Si O Si Si O O Si O Si O O O O Si O O O O Si O O O Si O O Si O O Si O O Si Si Si O O O O Hf O O Hf Hf O O O O O Hf O O O O O Hf O O O Hf O O O O O O Hf O O Hf Hf Hf O O O O O Hf O O Hf Hf Hf O O Hf O O Hf O O O O Hf Hf O O Hf O Hf O Hf Hf O Hf Hf O O Ge Bi O O O O Bi O O Bi O O Ge Bi O O O Ge Ge O O", "tags": "1111101001001000110101010100110100111100100110101001001000011110010110111121112112111211121211222122111121221212211111122222212121221122221222221111111111111111111111", "positions_angstrom": [[7.986, 5.94, 12.251], [4.831, 2.248, 12.462], [2.603, 8.463, 11.034], [9.382, 8.938, 14.382], [2.832, 7.627, 16.142], [1.683, 9.349, 6.19], [9.118, 7.004, 9.842], [3.358, 4.165, 8.786], [4.925, 0.256, 5.948], [8.621, 8.491, 10.344], [9.61, 0.079, 6.374], [5.833, 0.377, 8.414], [10.125, 9.915, 13.383], [0.012, 7.313, 9.066], [5.95, 8.423, 5.618], [5.747, 9.278, 8.684], [7.807, 2.068, 10.21], [4.005, 5.569, 17.538], [7.364, 8.308, 6.462], [3.404, 1.96, 11.746], [2.105, 6.207, 8.033], [0.7, 4.745, 13.232], [8.967, 1.576, 6.196], [7.38, 4.454, 12.626], [4.511, 8.769, 7.739], [5.548, 8.744, 10.17], [7.072, 8.589, 8.046], [4.584, 9.181, 6.145], [7.482, 0.461, 10.426], [0.87, 9.314, 12.574], [1.116, 0.447, 8.495], [2.399, 10.542, 15.281], [8.209, 4.13, 6.886], [3.106, 8.949, 5.467], [8.206, 6.72, 13.615], [2.803, 6.017, 12.505], [6.422, 2.926, 10.21], [2.754, 0.52, 12.084], [8.014, 2.541, 7.118], [8.266, 6.064, 8.787], [9.027, 7.426, 14.856], [0.682, 6.831, 7.662], [0.907, 7.991, 6.583], [9.152, 10.44, 12.221], [5.997, 8.058, 11.563], [1.533, 2.036, 8.48], [8.093, 9.743, 11.246], [8.243, 2.182, 8.69], [1.548, 5.093, 10.493], [2.145, 10.183, 7.502], [6.48, 2.259, 6.71], [1.857, 9.844, 11.405], [10.131, 0.107, 7.932], [10.202, 5.732, 7.006], [2.513, 3.284, 12.108], [7.892, 6.78, 6.293], [8.597, 5.654, 7.237], [3.987, 2.076, 7.52], [8.492, 9.428, 6.055], [9.226, 6.099, 11.208], [1.814, 4.761, 12.106], [3.793, 6.382, 10.151], [8.9, 2.593, 11.236], [5.31, 1.259, 7.152], [0.48, 10.253, 5.496], [3.58, 1.971, 10.126], [3.064, 2.584, 8.718], [1.198, 10.401, 10.031], [4.667, 7.724, 12.386], [2.675, 5.5, 9.353], [3.396, 7.17, 11.549], [2.629, 6.173, 16.87], [0.741, 9.781, 16.904], [7.466, 0.764, 20.626], [2.268, 9.859, 22.58], [7.42, 6.016, 20.783], [7.694, 9.954, 18.968], [5.612, 3.95, 18.939], [9.266, 9.859, 22.578], [4.028, 10.068, 19.174], [2.244, 7.384, 20.155], [4.018, 9.533, 24.392], [2.349, 8.855, 18.581], [7.622, 8.522, 20.567], [2.369, 3.848, 18.833], [2.263, 1.886, 22.378], [7.528, 4.825, 19.118], [3.962, 3.322, 20.601], [4.078, 0.817, 20.769], [5.767, 4.607, 22.578], [0.473, 0.771, 20.751], [9.268, 4.611, 22.581], [5.85, 7.535, 20.278], [7.482, 4.625, 16.981], [4.016, 1.84, 24.332], [0.516, 7.092, 24.343], [4.018, 10.972, 22.862], [9.249, 5.993, 18.941], [7.517, 7.091, 24.338], [2.268, 4.611, 22.576], [0.437, 3.281, 20.343], [0.665, 5.991, 20.652], [2.239, 0.863, 18.853], [5.724, 2.275, 20.309], [0.519, 4.281, 24.391], [7.508, 3.293, 20.513], [5.766, 8.386, 23.968], [0.516, 10.974, 22.862], [9.011, 3.188, 16.614], [7.515, 4.281, 24.393], [6.396, 6.558, 18.533], [0.516, 9.534, 24.391], [9.264, 1.887, 22.381], [10.734, 2.053, 16.534], [0.412, 4.776, 18.881], [7.259, 10.207, 17.023], [1.699, 6.349, 18.24], [0.507, 10.051, 19.061], [9.222, 2.111, 20.283], [9.266, 8.387, 23.969], [9.268, 7.138, 22.384], [4.018, 7.091, 24.34], [5.766, 3.135, 23.968], [5.764, 1.886, 22.382], [0.516, 1.841, 24.334], [2.212, 2.241, 20.289], [7.515, 9.532, 24.392], [9.127, 3.466, 18.642], [5.764, 7.134, 22.384], [0.627, 8.567, 20.492], [9.267, 3.136, 23.967], [2.266, 8.388, 23.972], [2.17, 5.191, 15.646], [3.972, 5.981, 20.356], [0.517, 5.726, 22.869], [5.768, 9.857, 22.576], [4.018, 5.724, 22.867], [7.517, 1.84, 24.339], [9.329, 7.438, 20.295], [7.517, 5.723, 22.866], [2.265, 7.138, 22.387], [2.267, 3.136, 23.964], [7.518, 10.974, 22.865], [4.016, 4.282, 24.392], [10.483, 4.67, 16.821], [2.567, 9.284, 16.645], [8.559, 2.517, 13.433], [10.452, 0.783, 14.195], [5.803, 9.123, 19.048], [5.506, 1.213, 18.592], [4.157, 9.906, 17.088], [6.32, 6.298, 16.46], [6.736, 6.613, 11.399], [6.975, 9.113, 12.266], [5.485, 4.071, 11.558], [8.076, 7.401, 16.128], [9.476, 3.953, 14.732], [0.834, 0.678, 15.761], [5.807, 0.951, 16.438], [3.931, 8.492, 20.547], [9.338, 0.82, 18.751], [10.463, 6.731, 14.99], [0.476, 5.059, 15.066], [3.97, 4.606, 19.176], [9.35, 8.8, 18.762], [7.658, 2.132, 15.563]]}, "run_times": ["melt and quench of 2 cells with the learned potential PET-MAD, 64 runs (166 atoms): 2,166 to 7,622 s each on 4 vCPUs (AMD EPYC, Intel Xeon).", "r²SCAN relaxation, 128 runs (166 atoms): 136 to 1,329 s each on 16 vCPUs (AMD EPYC, Intel Xeon).", "HSE06 single point, 4 runs (166 atoms): 404 to 640 s each on 16 vCPUs (AMD EPYC, Intel Xeon)."]}